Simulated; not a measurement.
{"formula": "Y2ZnS4", "space_group": "Pnma", "property": "point defect", "of": {"defect": "F on S's site", "site": ["S", "4c", 0.0687, 0.25, 0.7414]}, "method": {"name": "r²SCAN supercell at one k-point, searched from several starting structures in PBEsol, corrected for its size, and set against HSE06's band edges", "program": "VASP 6.6.1, with our DFT code for the band edges and the permittivity, and pydefect 0.10.1 for the correction", "known_error": "Twenty donors' levels were 0.15 eV from measured ones on average, but the seven deeper than 0.1 eV were 0.4 off and the worst 1.4; formation energies were 0.5 eV off for Schottky and Frenkel pairs, nearly all in halides, and a like calculation of neutral oxygen vacancies was 0.8 eV off."}, "notes": ["The remaining notes are on the crystal's structure and ground state.", "The gap in r²SCAN is typically 20 to 30% too narrow, by our tests."], "caution": "Some of these results are doubtful; see the notes after them.", "values": {"host_band_gap_eV": 3.38, "stable_charges": [1, -1], "transition_levels": [{"charges": "+1/-1", "above_valence_band_eV": 2.92, "below_conduction_band_eV": 0.46}], "formation_energy_with_fermi_level_at_valence_band_top_eV": {"+1": -0.99, "0": 2.16, "-1": 4.84, "-2": 8.32, "-3": 12.2}, "formation_energy_with_fermi_level_in_mid_gap_eV": 0.7, "growth_for_these_energies": {"favours_the_defect": "most", "chemical_potentials_from_elements_at_0_K_eV": {"F": -5.01, "S": -1.96}, "in_equilibrium_with": ["the phases into which the crystal would decompose, in its place", "elemental Zn", "solid Y₂S₃ (structure by analogy)", "solid ZnS from the Materials Project", "solid YSF from the Materials Project"]}, "capture_of_a_carrier": {"charge_before": -1, "captures": "hole", "zero_phonon_line_eV": 2.68, "relaxation_energy_eV": 0.99, "mean_phonon_energy_meV": 27, "huang_rhys_factor": 36.4, "classical_barrier_to_nonradiative_capture_eV": 0.73, "emission_peak_if_radiative_eV": 1.69, "emission_width_at_300_K_eV": 0.56}}, "structure": {"cell": {"a": 13.518, "b": 7.892, "c": 6.306}, "sites": [["Y", "4a", 0, 0, 0], ["Y", "4c", 0.2336, 0.25, 0.4947], ["Zn", "4c", 0.4081, 0.25, 0.912], ["S", "4c", 0.0687, 0.25, 0.7414], ["S", "4c", 0.4096, 0.25, 0.2738], ["S", "8d", 0.1679, 0.5158, 0.2463]], "relaxed_in": "r²SCAN", "starting_structure": "a calculated one from the Materials Project"}, "ground_state": {"method": "r²SCAN", "program": "our DFT code", "energy_above_hull_meV_per_atom": 17, "magnetic_order": "none"}, "notes_on_the_results": {"notes": ["Charges from +1 to −3 were calculated, in a supercell of 56 atoms whose images lie 10.1 Å apart. There, at one mean-value k-point, away from Γ, VASP relaxed 22 defect structures with PBEsol, and then, with r²SCAN, the best at each charge that the defect held. A relaxation stops, often at its first step in the second functional, once it is predicted to gain under 4 meV more in the first or 8 meV in the second, and that gain is counted. One that runs out of steps may have up to 50 meV left. The size correction (after Kumagai and Oba) uses a static permittivity of 11.8 to 14.0 by axis. Of three sites it is on the one that is lowest at a charge of +1, by 0.01 and 0.36 eV in PBEsol. Its other charges were started only there, and on another site its levels may differ.", "Aligned by the mean electrostatic potential, HSE06's valence-band top lies 0.39 eV below r²SCAN's, and its conduction-band bottom 0.21 eV above r²SCAN's, whose gap is 2.78 eV with the supercell's settings. Unless it is said below, a deep level stays put while those edges move, so its depth changes by that edge's shift.", "The level (+1/−1) takes more than one electron at once (negative U), and there the charge 0 lies 0.24 eV higher.", "At a charge of +1, it has 2 Y at 2.24 Å, where S had 1 Zn at 2.38 Å and 3 Y at 2.72 Å (of which 1 Y is now 3.47 Å away and 1 Zn is now 3.13 Å away), and lies 0.7 Å off the site. At a charge of −1, it has 2 Y at 2.15 to 2.24 Å, where S had 1 Zn at 2.38 Å and 3 Y at 2.72 Å (of which 1 Y is now 3.71 Å away and 1 Zn is now 3.11 Å away), and lies 1.3 Å off the site.", "At a charge of −3 it or the atoms near it can rearrange, but the best such structure that was found misses being stable by 0.59 eV where it comes nearest: it has 3 Y at 2.26 to 2.49 Å, where S had 1 Zn at 2.38 Å and 3 Y at 2.72 Å (of which 1 Zn is now 3.07 Å away), and lies 1.3 Å off the site.", "These energies put the crystal 17 meV per atom above its competing phases of other formulas, which is within the functional's error, so it is taken as level with them, which narrows the chemical potentials' range or fixes them.", "At a charge of −1 the defect can capture a hole from the valence-band top, which frees 2.68 eV. The atoms then move, by 4.8 amu^½ Å in mass-weighted distance, and give 0.99 eV to phonons, so the emission peaks at 1.69 eV. Of that relaxation, 0.17 eV is the correction for the cell's size, mostly for the ions' polarisation beyond it. The motion and its forces are only those within the cell. By the forces that set off that motion, the phonons' mean energy is 27 meV, and so the Huang–Rhys factor is 36. That makes the band 0.39 eV wide at half its height in the cold, and 0.56 eV at 300 K. The two states' parabolas cross 0.73 eV up, which is the classical barrier to capture without light. Any error in HSE06's gap passes into these energies. This capture is at the level (0/−1), 2.68 eV above the valence-band top and 0.70 eV below the conduction-band bottom. That isn't among the levels above, since the state at a charge of 0 misses being stable by 0.24 eV where it comes nearest. In that state, with one unpaired electron and 63% of the atoms' spin on one Zn and two Y, it has 2 Y at 2.19 to 2.27 Å, where S had 1 Zn at 2.38 Å and 3 Y at 2.72 Å (of which 1 Y is now 3.51 Å away and 1 Zn is now 3.20 Å away), and lies 0.9 Å off the site. Stiff modes rule the phonons' mean energy, so the Huang–Rhys factor is a lower bound. In our tests in GaN, this method's emission peaks were 0.15 to 0.9 eV too low.", "F₂ is taken as no richer than at 1000 K and 1 bar, and all else is at 0 K. With the Fermi level less than 0.99 eV above the valence-band top its energy is below zero, so it would form until it had pushed the Fermi level back.", "Only the nearest neighbours are listed, so longer bonds may be left out. HSE06 often makes so wide a gap too narrow, by a few tenths of an eV or, in the widest, by over 2 eV, so levels may lie further from one edge or both than is given, and one just inside the true gap may be missed. The edges' error also passes into the formation energies of charged states, and of those with a shallow or localised carrier.", "The remaining notes are on the crystal's structure and ground state.", "Learned potentials relaxed some other structures of this formula and put them higher, and DFT didn't calculate them, so one may still be lower."]}, "run_times": {"this_property": ["Our DFT code, r²SCAN single point (28 atoms, 18 k-points): 12 s on 4 vCPUs (AMD EPYC 9R45).", "Our DFT code, HSE06 single point (28 atoms, 18 k-points): 1.9 min on 32 vCPUs (AMD EPYC).", "Our DFT code, r²SCAN single point with band energies (28 atoms, 32 k-points, bands at 4 k-points): 35 s on 4 vCPUs (Intel Xeon 6975P-C).", "Our DFT code, r²SCAN DFPT Γ-point phonons, permittivity and Born charges with their ground state (28 atoms, 24 k-points, further k-points of its own for the field's response): 6.5 min on 16 vCPUs (AMD EPYC).", "pydefect, finite-size charge corrections, 28 runs: 2 to 3 s each on 4 vCPUs, summing to 66 s.", "Its runs, timed or not, include those on the perfect crystal, and any on an element, but not those behind its hull of competing phases."]}}